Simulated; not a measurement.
{"formula": "Ce2Rh3Bi5", "space_group": "Cmc2_1", "property": "orbital make-up of the electronic states", "method": {"name": "r²SCAN, with Löwdin's projections of the states", "program": "our DFT code", "known_error": "In our tests on 61 crystals, our DFT code and VASP agreed within 0.05 eV on a centre and 1 point on a share nine times in ten, but another choice of orbitals often changes a share by 10 to 60% of itself, and typically moves a centre by 0.1 eV, or by 0.3 for an early metal's d and 0.7 for a metal's p."}, "notes": ["Our DFT code projects the states on free atoms' orbitals, made orthogonal by Löwdin's method, and our own script averages over energy, so counts and shares are approximate.", "A shell's centre is the mean energy of the middle 80% of its filled states, over all its element's atoms, and its marks are the means around their 10% and 90% points. Its count includes its share of the bonds, so a formally empty shell has one too.", "Energies are from the Fermi level, and states are counted down to −12 eV, or −17 for Ce 5d, Bi 6s and Bi 6p. A shell may have gaps between its marks, so its centre is a mean and needn't be a level. Weight in a distant band can pull a mark far out, and the centre too.", "Densities of states are of both spins, and are converged to about 5%, except beside narrow peaks and in dips. Those at the Fermi level are averaged over about 0.1 eV, so beside a steep edge they take in its tail.", "The rest of the states lies in shells that aren't named, such as most elements' outer s, or in no orbital, as between the atoms. Most metals' empty p shells aren't projected on, so their neighbours' counts and shares take in part of that weight.", "The d shell of Ce is wide enough to take in part of the neighbours' states, so its weight in the filled states and at the Fermi level can be too high.", "These states are calculated without spin–orbit coupling, which would split Bi 6p and Ce 4f.", "The remaining notes are on the crystal's structure and ground state.", "r²SCAN leaves the 4f electron of trivalent Ce at the Fermi level, which can make an insulator a metal. A partly filled 4f shell has several states in r²SCAN, and a calculation can end in one that is up to 0.1 eV per atom above the lowest.", "r²SCAN can give a metal moments that are too large, or that the real one lacks, and can choose the wrong order."], "caution": "The crystal's structure or ground state is in some doubt; see the notes after the results.", "values": {"filled_shells": {"Ce 5d": {"electrons_per_atom": 2.1, "centre_eV": -2.8, "lower_mark_eV": null, "upper_mark_eV": -0.7}, "Ce 4f": {"electrons_per_atom": 1.2, "centre_eV": -0.6, "lower_mark_eV": -2.0, "upper_mark_eV": -0.2}, "Rh 4d": {"electrons_per_atom": 8.5, "centre_eV": -2.5, "lower_mark_eV": -4.1, "upper_mark_eV": -1.2}, "Bi 6s": {"electrons_per_atom": 1.7, "centre_eV": -11.41, "lower_mark_eV": -12.6, "upper_mark_eV": -6.3}, "Bi 6p": {"electrons_per_atom": 3.1, "centre_eV": -3.46, "lower_mark_eV": -5.6, "upper_mark_eV": -1.0}}, "states_at_the_fermi_level_per_eV_per_atom": 0.45, "mean_states_per_eV_per_atom_in_ranges_from_the_fermi_level": {"−1.5 to 0 eV": 0.69, "−0.3 to 0 eV": 0.55, "0 to 0.3 eV": 0.86, "0 to 1.5 eV": 1.69}, "shares_at_the_fermi_level_percent": {"Bi 6p": 30, "Rh 4d": 27, "Ce 4f": 20, "Ce 5d": 12, "Bi 6s": 6, "the rest": 5}, "states_at_the_fermi_level_per_eV_per_atom_of_its_element": {"Ce 5d": 0.27, "Ce 4f": 0.46, "Rh 4d": 0.41, "Bi 6s": 0.053, "Bi 6p": 0.27}}, "structure": {"cell": {"a": 4.706, "b": 27.276, "c": 7.608}, "sites": [["Ce", "4a", 0, 0.0255, 0], ["Ce", "4a", 0, 0.3327, 0.0317], ["Rh", "4a", 0, 0.1, 0.7583], ["Rh", "4a", 0, 0.2742, 0.5569], ["Rh", "4a", 0, 0.4479, 0.7895], ["Bi", "4a", 0, 0.0955, 0.376], ["Bi", "4a", 0, 0.2021, 0.8319], ["Bi", "4a", 0, 0.2145, 0.2589], ["Bi", "4a", 0, 0.379, 0.5073], ["Bi", "4a", 0, 0.4555, 0.1678]], "relaxed_in": "r²SCAN", "starting_structure": "a calculated one from the Materials Project"}, "ground_state": {"method": "r²SCAN", "program": "our DFT code", "energy_above_hull_meV_per_atom": 58, "magnetic_order": "ferrimagnetic", "kind_of_order_is_decided_in_this_method": false}, "notes_on_the_results": {"notes": ["Part of Ce 5d lies far down, among the s bands, which pull its lower mark down to −8.5 eV, so that isn't given as a value.", "Within 1.5 eV of the Fermi level the density of states, per eV and atom and averaged over about 0.1 eV, is highest (3.15) at +1.30 eV. Within 1.5 eV of the Fermi level it is lowest (0.36) at −0.10 eV.", "The remaining notes are on the crystal's structure and ground state.", "The magnetic order is undecided, since the lowest states are too close to rank with confidence."]}, "run_times": {"this_property": ["Our DFT code, r²SCAN single point with density of states, with its SCF unconverged (20 atoms, 320 k-points, 1,764-point k-mesh for the density of states, spin-polarised): 21 min on 16 vCPUs (AMD EPYC).", "Our DFT code, r²SCAN single point with density of states (20 atoms, 320 k-points, 1,764-point k-mesh for the density of states, spin-polarised): 30 min on 32 vCPUs (Intel Xeon).", "Together these used 22 vCPU-hours."]}}